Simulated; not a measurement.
{"material": "NiSn with Co on 4 of 10 Ni sites", "family": "alloyed compounds of solder joints and wire bonds", "design": {"compound": "NiSn", "pad_additive": "Co", "pad_percent": 40, "solder_additive": "none", "solder_percent": 40}, "formula": "Ni3Co2Sn5", "started_from": "a structure of the plain compound from a list of calculated crystals, which a learned potential may have relaxed", "space_group_of_that_start": "P6_3/mmc", "method": "r²SCAN, at 0 K, with the cell and atoms relaxed and without spin–orbit coupling", "check_against_measurements": {"summary": "For plain compounds the change of volume passed its check against diffraction, where differences between two missed by 1.6 percentage points (root mean square, 106 crystals), or 2.1 for those of Fe and Co (19). So did an additive's effect on it in alloys without Fe or Co, missing by 0.8 in 10 series. The heat was compared with calorimetry on 52 crystals, and on 11 additions, whose effects it missed by 3.7 kJ for each mole of atoms, against a bar of 2.5, and the energy above rivals is unchecked.", "properties": {"change of volume": {"bar": "missed, with an error in an additive's effect of 1.01 percentage points in alloys with Fe or Co, the only ones that missed, against a bar of 1 and 1.7 for predicting no change", "least_change_taken_as_resolved": "2.2 percentage points"}, "heat of reaction": {"bar": "missed, with an error in a change of 11 kJ for each mole of atoms, against a bar of 8 and 27 for predicting no change", "least_change_taken_as_resolved": "11.1 kJ/mol of atoms"}}}, "warnings": "The compound is in the lowest of the ordered structures that were tried, which isn't always the one that is known, and it may form only when hot or under pressure. Most measured compounds of Cu, Ni, Fe and Co give out more heat than is calculated, so a positive heat needn't mean that one doesn't form. The rivals are the elements and a list of binary compounds, calculated in the same way, with no solid solutions or ternary compounds. Phonons aren't tested.", "volume_change_on_forming_from_the_solid_elements_percent": -10.19, "heat_of_formation_kJ_per_mole_of_atoms": -14.42, "energy_above_its_rivals_kJ_per_mole_of_atoms": 2.36, "rivals_lowest_mixture_by_shares_of_the_atoms": {"Co": 0.1, "CoSn": 0.2, "Ni3Sn4": 0.7}, "largest_move_of_an_atom_on_relaxing_angstrom": 0.1, "largest_strain_of_the_cells_shape_percent": 1.4, "passes_the_test_of_stability": true, "test_of_stability": "On relaxing, no atom moves by over 0.6 Å and the cell's shape strains by at most 12%. The crystal also lies at most 5 kJ for each mole of atoms above its rivals, or, if the compound without additives already lies above its own rivals, at most 5 kJ more than that.", "volume_cubic_angstrom_per_atom": 17.119, "density_g_per_cm3": 8.609, "structure_before_relaxing": {"cell_angstrom": [[7.7511, -3.4187, 0.0], [7.7511, 3.4187, 0.0], [-0.212, 0.0, 6.3683]], "symbols": ["Co", "Co", "Sn", "Sn", "Ni", "Ni", "Sn", "Sn", "Co", "Co", "Sn", "Sn", "Ni", "Ni", "Sn", "Sn", "Ni", "Ni", "Sn", "Sn"], "fractional_positions": [[0.7, 0.4, 0.35], [0.8, 0.5, 0.05], [0.48333, 0.51667, 0.0], [0.91667, 0.28333, 0.7], [0.1, 0.8, 0.15], [0.2, 0.9, 0.85], [0.88333, 0.91667, 0.8], [0.31667, 0.68333, 0.5], [0.5, 0.2, 0.95], [0.6, 0.3, 0.65], [0.28333, 0.31667, 0.6], [0.71667, 0.08333, 0.3], [0.3, -0.0, 0.55], [0.4, 0.1, 0.25], [0.08333, 0.11667, 0.2], [0.51667, 0.88333, 0.9], [0.9, 0.6, 0.75], [-0.0, 0.7, 0.45], [0.68333, 0.71667, 0.4], [0.11667, 0.48333, 0.1]]}, "structure_after_relaxing": {"cell_angstrom": [[7.7797, -3.455, 0.088], [7.7797, 3.455, 0.088], [-0.1405, -0.0, 6.3674]], "symbols": ["Co", "Co", "Sn", "Sn", "Ni", "Ni", "Sn", "Sn", "Co", "Co", "Sn", "Sn", "Ni", "Ni", "Sn", "Sn", "Ni", "Ni", "Sn", "Sn"], "fractional_positions": [[0.7017, 0.4004, 0.3517], [0.79723, 0.49791, 0.06418], [0.48201, 0.51799, 0.0], [0.91734, 0.28308, 0.70555], [0.10053, 0.79974, 0.1498], [0.20026, 0.89947, 0.8502], [0.88806, 0.91086, 0.79912], [0.313, 0.687, 0.5], [0.50209, 0.20277, 0.93582], [0.5996, 0.2983, 0.64831], [0.27808, 0.31809, 0.59475], [0.71692, 0.08266, 0.29445], [0.29955, 0.00103, 0.54994], [0.40162, 0.10168, 0.2442], [0.08914, 0.11194, 0.20088], [0.51648, 0.8828, 0.89993], [0.89832, 0.59838, 0.7558], [-0.00103, 0.70045, 0.45006], [0.68191, 0.72192, 0.40525], [0.1172, 0.48352, 0.10007]]}, "additives_sites": "One ordered arrangement, the lowest that the learned potential PET-MAD found on relaxing candidates. It also gave the starting volume.", "moments_from_a_parallel_start_bohr_magnetons": [1.35, 1.22, -0.03, -0.03, -0.03, -0.03, -0.01, -0.01, 1.22, 1.35, -0.01, -0.03, -0.04, 0.01, -0.01, -0.02, 0.01, -0.04, -0.01, -0.02], "unused_percentage": "Where the design's additive is \"none\", nothing is added, and the percentage beside it has no effect.", "run_times": ["search of arrangements with the learned potential PET-MAD (20 atoms): 50 s on 16 vCPUs (AMD EPYC).", "r²SCAN relaxation of the cell (20 atoms): 2,219 s on 16 vCPUs (Intel Xeon).", "r²SCAN relaxation of the cell (20 atoms): 1,030 s on 60 vCPUs (AMD EPYC)."]}